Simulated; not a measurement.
{"formula": "MnSb2S4", "space_group": "C2/m", "property": "surface energy and band edges", "of": {"face": "(1 0 -2)", "termination": "S, with S at 0.08 Å, S at 0.17 Å and Sb at 0.75 Å beneath it as cut"}, "method": {"name": "r²SCAN+rVV10 on a slab, with HSE06 for the band edges that are marked so", "program": "dft", "known_error": "Magnets with a gap are untested, and on ten faces of other crystals ionisation energies were on average 0.8 eV too low in r²SCAN and 0.4 eV off in HSE06, and up to 1.7 and 1.1 too low."}, "notes": ["The slab was started in the crystal's magnetic order, and no other was tried at the face.", "The band edges are the crystal's own, and leave out the face's states in the gap.", "Layers, chains or molecules can stay where the learned potential left them, with forces under the limit, so the outer atoms' moves are unsure.", "The moments are sizes, for each element's outermost atoms, however deep those lie. Each is within a sphere whose radius is about 0.4 of its atom's shortest bond, so a change in that bond at the face changes the value by that alone.", "The slab's atoms weren't shaken in DFT, so any distortion that orders the orbitals at the face may have been missed. In our tests with a U on six faces whose ions have a choice of orbitals, shaking lowered two surface energies, by 12 and 23%.", "The slab is bare and stoichiometric. A learned potential (PET-OMat) chose its cut and starting positions, from which r²SCAN+rVV10 relaxed it, with its middle held. A reconstruction may have been missed.", "The values leave out spin–orbit coupling.", "The remaining notes are on the crystal's structure and ground state.", "A non-collinear magnetic order, of which none was calculated, may be lower.", "Without a U, the gap in r²SCAN+rVV10 of a compound with moments on an open d shell can be several times too narrow.", "r²SCAN+rVV10 can choose the wrong magnetic order, or give one to a crystal that really has none."], "caution": "Some of these results are doubtful; see the notes after them.", "values": {"surface_energy_J_per_m2": 0.42, "ionisation_energy_eV": 5.34, "electron_affinity_eV": 4.18, "ionisation_energy_hse06_eV": 5.83, "electron_affinity_hse06_eV": 4.01, "gap_at_face_eV": 0.6, "empty_surface_states_below_conduction_bottom_eV": 0.56, "tensile_surface_stress_averaged_over_directions_N_per_m": 0.6, "outer_atoms_move_out_from_slab_middle_A": {"S": 0.14}, "moment_within_spheres_of_topmost_atoms_μB": {"Mn": 4.25}, "their_moment_within_spheres_in_the_crystal_μB": {"Mn": 4.29}}, "structure": {"cell": {"a": 12.557, "b": 3.802, "c": 15.062, "beta": 113.94}, "sites": [["Mn", "2a", 0, 0, 0], ["Mn", "2c", 0, 0, 0.5], ["Sb", "4i", 0.2312, 0, 0.3736], ["Sb", "4i", 0.3546, 0, 0.1306], ["S", "4i", 0.0069, 0, 0.1674], ["S", "4i", 0.1608, 0, 0.6724], ["S", "4i", 0.3441, 0, 0.9623], ["S", "4i", 0.3876, 0, 0.5412]], "relaxed_in": "r²SCAN+rVV10", "starting_structure": "a calculated one from the Materials Project", "slab": {"atoms": 140, "thickness_A": 18.4, "surface_cell": {"a": 7.6, "b": 23.46, "gamma": 90.1}}}, "ground_state": {"method": "r²SCAN+rVV10", "program": "dft", "energy_above_hull_meV_per_atom": 2, "magnetic_order": "antiferromagnetic"}, "notes_on_the_results": {"notes": ["Relaxing moves S atoms by up to 3.3 Å, so the values are of a face that has rearranged, and may no longer end as it was cut.", "The cut breaks 2.2 Mn–S (2.49 Å) and 2.2 Sb–S (2.48 Å) bonds per nm², besides 4.5 Sb–S (3.01 Å) contacts, for the two new faces together.", "Another cut of this face gives 0.37 J/m²."]}, "run_times": {"this_property": ["The learned potential PET-OMat, first guess at the structure, which DFT may not use (28 atoms): 11 s on 4 vCPUs (AMD EPYC).", "The learned potential PET-OMat, screening and relaxations of candidate slabs, 4 runs: from 80 s (at most 96 atoms, 1 face) to 4.5 min (at most 96 atoms, 13 faces) on 16 vCPUs, summing to 12 min.", "r²SCAN+rVV10 single point, 16 runs (spin-polarised): from 14 s (28 atoms, 4 k-points, cell with vacuum) to 5.1 min (140 atoms, 8 k-points, cell with vacuum) on 16 vCPUs (AMD EPYC), summing to 22 min.", "r²SCAN+rVV10 relaxation in a fixed cell, 8 runs (spin-polarised, cell with vacuum): from 49 s (28 atoms, 9 k-points, 7 steps) to 4.7 min (140 atoms, 3 k-points, 7 steps) on 16 vCPUs (AMD EPYC), summing to 27 min.", "r²SCAN+rVV10 single point with band energies, 5 runs (spin-polarised): from 19 s (28 atoms, 18 k-points, bands at 1 k-point) to 10 min (140 atoms, 8 k-points, bands at 11 k-points, cell with vacuum) on 16 vCPUs (AMD EPYC), summing to 27 min.", "HSE06 single point with band energies (28 atoms, 18 k-points, bands at 7 k-points, spin-polarised): 1.8 min on 32 vCPUs (AMD EPYC).", "HSE06 single point (28 atoms, 4 k-points, spin-polarised, cell with vacuum): 13 min on 16 vCPUs (AMD EPYC).", "HSE06 single point, 2 runs (84 atoms, 3 k-points, spin-polarised, cell with vacuum): 49 to 75 min each on 32 vCPUs (AMD EPYC).", "HSE06 single point, unfinished (56 atoms, 6 k-points, spin-polarised, cell with vacuum): 5.0 h on 32 vCPUs (AMD EPYC).", "Together these used 254 vCPU-hours.", "These runs were for 4 cuts of its faces together."]}}